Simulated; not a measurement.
{"formula": "Ni5Pt4Cu", "space_group": "C2/m", "property": "Bader charges", "method": {"name": "r²SCAN, with Bader's analysis of the density", "program": "our DFT code", "known_error": "In our tests on over 100 crystals, our DFT code's and VASP's mean charges of an element differed by 0.01 e in the median, and by about 0.3 e at most, in perchlorates, where our DFT code's match a calculation with all the electrons."}, "notes": ["Sites are numbered by element in the order of the structure's list, and are given only where an element's atoms differ by 0.05 e or more.", "A Bader charge is not an oxidation state: in a salt it's usually smaller, and in an alloy it also counts how the atoms share the space.", "Our own script averages the atoms' charges, and gives any maximum of the density on a bond between two like atoms of a non-metal or metalloid to those atoms.", "Electrons between the atoms, as in an electride, count as an atom's unless the density has a maximum there.", "The values leave out spin–orbit coupling.", "The remaining notes are on the crystal's structure and ground state.", "r²SCAN can give a metal moments that are too large, or that the real one lacks, and can choose the wrong order."], "structure": {"cell": {"a": 13.409, "b": 3.751, "c": 5.225, "beta": 104.04}, "sites": [["Ni", "2a", 0, 0, 0], ["Ni", "4i", 0.1974, 0, 0.1014], ["Ni", "4i", 0.4022, 0, 0.7003], ["Pt", "4i", 0.2006, 0, 0.6048], ["Pt", "4i", 0.4034, 0, 0.1869], ["Cu", "2c", 0, 0, 0.5]], "relaxed_in": "r²SCAN", "starting_structure": "a calculated one from the Alexandria database"}, "values": {"mean_charges_e": {"Ni": 0.34, "Pt": -0.5, "Cu": 0.32}, "charges_of_unlike_sites_e": {"Ni1": 0.23, "Ni2": 0.39, "Ni3": 0.34, "Pt1": -0.44, "Pt2": -0.57}, "mean_basin_volumes_Å3": {"Ni": 10.2, "Pt": 16.6, "Cu": 10.2}}, "ground_state": {"method": "r²SCAN", "program": "our DFT code", "energy_above_hull_meV_per_atom": 20, "magnetic_order": "ferromagnetic"}, "run_times": {"this_property": ["Our DFT code, r²SCAN single point with Bader charges (10 atoms, 768 k-points, spin-polarised): 1.9 min on 16 vCPUs (AMD EPYC)."]}}